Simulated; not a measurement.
{"formula": "Y4Co4Ga", "space_group": "C2/m", "property": "surface energy and work function", "of": {"face": "(0 0 1)", "termination": "YCo, with Y at 1.75 Å beneath it as cut"}, "method": {"name": "r²SCAN on a slab", "program": "dft", "known_error": "In our r²SCAN tests on four faces of Fe and Ni, work functions were 0.25 to 1.0 eV too low, and Fe's mean surface energy matched measurement; other magnets' are untested."}, "notes": ["The slab was started in the crystal's magnetic order, and no other was tried at the face.", "The surface stress is rough: in our test on one face of a metal, it went from 0.8 to 1.9 N/m with the mesh and the thickness.", "The moments are sizes, for each element's outermost atoms, however deep those lie. Each is within a sphere whose radius is about 0.4 of its atom's shortest bond, so a change in that bond at the face changes the value by that alone.", "The cut breaks 23.1 Y–Y (3.52 to 3.72 Å), 18.5 Y–Co (3.08 Å) and 4.6 Co–Co (2.25 Å) bonds per nm², for the two new faces together.", "The slab is bare and stoichiometric. A learned potential (PET-OMat) chose its cut and starting positions, from which r²SCAN relaxed it. A reconstruction may have been missed, and no other thickness was tried.", "The remaining notes are on the crystal's structure and ground state.", "r²SCAN puts the magnetic metals Cr, Fe and Co too low in energy beside many of their compounds, so one that has been made can seem unstable, most of all where that element is among its competing phases.", "r²SCAN can give a metal moments that are too large, or that the real one lacks, and can choose the wrong order."], "caution": "The crystal's structure or ground state is in some doubt; see the notes after the results.", "values": {"surface_energy_J_per_m2": 1.3, "work_function_eV": 3.18, "tensile_surface_stress_averaged_over_directions_N_per_m": 1.3, "outer_atoms_move_out_from_slab_middle_A": {"Co": -0.2, "Y": 0.0}, "moment_within_spheres_of_topmost_atoms_μB": {"Co": 1.52}, "their_moment_within_spheres_in_the_crystal_μB": {"Co": 1.33}}, "structure": {"cell": {"a": 10.228, "b": 4.234, "c": 8.598, "beta": 108.3}, "sites": [["Y", "4i", 0.112, 0, 0.3807], ["Y", "4i", 0.2319, 0, 0.8366], ["Co", "4i", 0.4211, 0, 0.3746], ["Co", "4i", 0.4689, 0, 0.131], ["Ga", "2a", 0, 0, 0]], "relaxed_in": "r²SCAN", "starting_structure": "a calculated one from the Materials Project", "slab": {"atoms": 18, "thickness_A": 16.3, "surface_cell": {"a": 4.23, "b": 5.53, "gamma": 112.5}}}, "ground_state": {"method": "r²SCAN", "program": "dft", "energy_above_hull_meV_per_atom": 56, "magnetic_order": "ferromagnetic", "kind_of_order_is_decided_in_this_method": false}, "notes_on_the_results": {"notes": ["Another cut of this face gives 1.46 J/m².", "The remaining notes are on the crystal's structure and ground state.", "The magnetic order is undecided, since the lowest states are too close to rank with confidence."]}, "run_times": {"this_property": ["The learned potential PET-OMat, first guess at the structure, which DFT may not use (9 atoms): 8 s on 4 vCPUs (AMD EPYC).", "The learned potential PET-OMat, screening and relaxations of candidate slabs, 3 runs (at most 96 atoms): from 30 s (1 face) to 4.0 min (15 faces) on 16 vCPUs, summing to 5.2 min.", "r²SCAN relaxation in a fixed cell, 4 runs (spin-polarised, cell with vacuum): from 68 s (18 atoms, 81 k-points, 5 steps) to 4.8 min (54 atoms, 20 k-points, 6 steps) on 16 vCPUs (AMD EPYC), summing to 11 min.", "r²SCAN single point, 8 runs (spin-polarised): from 79 s (18 atoms, 169 k-points, cell with vacuum) to 5.5 min (54 atoms, 42 k-points, cell with vacuum) on 16 vCPUs (AMD EPYC), summing to 24 min.", "Together these used 11 vCPU-hours.", "These runs were for 4 cuts of its faces together."]}}